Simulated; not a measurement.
{"formula": "Sc4Nb2Ge3C3", "space_group": "C2/c", "property": "relaxed structure and formation energy", "method": {"name": "r²SCAN", "program": "dft", "known_error": "On alloys and other crystals with few anions or none in our tests, it missed measured formation enthalpies by 0.05 eV per atom and volumes by 1.5% on average. Its competing phases and elements may have used any of our builds. Put on one zero, their energies agreed within 0.13 meV per atom in nine of ten, but about one magnetic run in fifty ended in another state."}, "notes": ["A learned potential took the relaxation's first steps, and DFT finished it. No distortion of lower symmetry was looked for, except any that an order of spins or orbitals brings, so the crystal may be unstable against one.", "The hull is built from a list of measured and predicted phases of these elements, in the same method. Most of those were relaxed by a learned potential and then loosely by DFT, which in a few left the potential's cell as it was.", "In our tests the cohesive energies of 22 transition metals missed by 0.4 eV per atom on average, and a compound carries its elements' errors in proportion.", "The states at the Fermi level are averaged over about 0.1 eV.", "A label such as Sc1 counts that element's sites, in the structure's order.", "The formation energy is relative to hcp Sc (ferromagnetic in r²SCAN, unlike the real metal; the moments lower that metal by about 40 meV per Sc atom), bcc Nb, diamond Ge and graphite.", "Our list of phases has no other structure of this formula, so none was compared."], "structure": {"cell": {"a": 9.821, "b": 5.682, "c": 13.893, "beta": 103.96}, "sites": [["Sc", "8f", 0.1154, 0.0759, 0.0955], ["Sc", "8f", 0.2139, 0.0879, 0.4045], ["Nb", "8f", 0.0596, 0.4132, 0.9198], ["Ge", "4e", 0, 0.8668, 0.25], ["Ge", "8f", 0.1413, 0.4446, 0.2485], ["C", "4c", 0.25, 0.25, 0], ["C", "8f", 0.0799, 0.26, 0.5001]], "relaxed_in": "r²SCAN", "before_relaxation": {"source": "a calculated one from the Open Quantum Materials Database", "space_group": "C2/c", "cell": {"a": 9.807, "b": 5.681, "c": 13.987, "beta": 103.78}, "sites": [["Sc", "8f", 0.115, 0.0764, 0.0944], ["Sc", "8f", 0.2149, 0.0867, 0.4056], ["Nb", "8f", 0.0591, 0.4139, 0.919], ["Ge", "4e", 0, 0.8724, 0.25], ["Ge", "8f", 0.1449, 0.435, 0.2487], ["C", "4c", 0.25, 0.25, 0], ["C", "8f", 0.0804, 0.2588, 0.5001]]}}, "values": {"formation_energy_eV_per_atom": -0.783, "energy_above_hull_meV_per_atom": 33, "cohesive_energy_eV_per_atom": 6.07, "band_gap_eV": 0.0, "states_at_fermi_level_per_eV_per_atom": 0.37, "unenhanced_sommerfeld_coefficient_mJ_per_K2_per_mol_of_atoms": 0.88, "density_g_per_cm3": 5.47, "volume_Å3_per_atom": 15.67, "magnetic_order": "none", "dimensions_of_bonding": 3, "is_polar": false, "nearest_neighbours_Å": {"Nb–C": 2.14, "Sc–C": 2.3, "Ge–Ge": 2.77}, "neighbours": {"Sc1 and Sc2": "3 C at 2.30 to 2.31 Å, 3 Ge at 2.90 to 2.95 Å, 4 Nb at 3.04 to 3.35 Å and 5 Sc at 3.17 to 3.36 Å", "Nb": "3 C (1 at 2.14 and 2 at 2.15 Å), 3 Ge (2 at 2.79 and 1 at 2.81 Å), 1 Nb at 2.93 Å and 8 Sc at 3.04 to 3.35 Å", "Ge1 and Ge2": "2 Ge at 2.77 to 2.79 Å, 2 Nb at 2.79 to 2.81 Å and 4 Sc at 2.90 to 2.95 Å", "C1": "2 Nb at 2.14 Å and 4 Sc at 2.31 Å [CNb₂Sc₄ octahedron, angles 86 to 94°]", "C2": "2 Nb at 2.15 Å and 4 Sc at 2.30 Å [CNb₂Sc₄ octahedron, angles 86 to 98°]"}, "lowest_mixture_of_other_formulas": [{"formula": "ScGe", "space_group": "Cmcm", "share_of_atoms": 0.5, "formation_energy_eV_per_atom": -0.895, "structure_is_from": "the Materials Project"}, {"formula": "ScNb2C3", "space_group": "Pnma", "share_of_atoms": 0.5, "formation_energy_eV_per_atom": -0.737, "structure_is_from": "Alexandria"}], "energy_above_that_mixture_meV_per_atom": 33}, "notes_on_the_results": {"notes": ["Through its 3 C, each Sc shares edges with 2 Sc and 1 Nb, and corners with 5 Sc (Sc–C–Sc 89 to 180°) and 4 Nb. Through its 3 C, Nb shares edges with 2 Sc and 1 Nb, and corners with 8 Sc and 1 Nb (Nb–C–Nb 180°). That count leaves out Ge.", "No lower state came from starting with parallel or opposed spins."]}, "run_times": {"relaxation_and_ground_state": ["The learned potential PET-MAD, first guess at the structure, which DFT may not use (24 atoms): 13 s on 4 vCPUs (Intel Xeon).", "r²SCAN single point (24 atoms, 24 k-points, spin-polarised): 35 s on 4 vCPUs (Intel Xeon).", "r²SCAN single point, 11 runs: from 8 s (24 atoms, 96 k-points, light settings) to 55 s (48 atoms, 48 k-points, spin-polarised, light settings) on 16 vCPUs, summing to 6.1 min.", "r²SCAN relaxation (24 atoms, 120 k-points, 6 steps): 29 s on 16 vCPUs (Intel Xeon).", "r²SCAN single point with band energies (24 atoms, 144 k-points, bands at 164 k-points): 48 s on 16 vCPUs (Intel Xeon).", "Together these used 2.0 vCPU-hours."]}}